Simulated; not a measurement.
{"fragment": "IrF6", "formula": "IrF6", "covered_by": "B*, 4 in the cell, or 3.7 a nm²", "face": "Ir(211)", "about": "Part of a network of reactions for the thermal atomic layer deposition of Ir on itself. The slab was cut from the crystal at rev-vdW-DF2's lattice (a = 3.859 Å), and is 8.5 Å thick, with its lowest 50% of atoms held. It has (111) terraces three atoms wide, between (100) steps. In rev-vdW-DF2's tests of this slab with Cl, CO and an adatom, a finer k-mesh than the energies' moved an energy of adsorption by up to 0.008 eV (0.4%), a wider cell (where the site was the same) by 0.009 eV (0.5%), and more held layers by 0.02 eV (1.2%), where the percentages are of those energies' mean size.", "method": "Plane-wave PAW DFT in our DFT code. rev-vdW-DF2 made the structures and vibrations, from starts that learned potentials proposed, and r²SCAN+rVV10, optB88-vdW and RPBE are single points on those structures. optB88-vdW is close kin to rev-vdW-DF2, so their agreement shows little. RPBE has no dispersion, so it binds large fragments too weakly, to the slab and to each other. A star marks what is adsorbed. Energies are electronic, with no zero-point energy unless they say so. PET-MAD ran with D3 dispersion. The slab is Ir72, with its lowest 36 atoms held, in a cell of 1.09 nm² by 25 Å, with a dipole correction. Its k-mesh is 2×2 shifted for structures and 3×3 shifted for energies, which are extrapolated from a Gaussian smearing of 0.2 eV. Each energy had a search for lower electronic states. rev-vdW-DF2's also tested for a magnet, and the other methods have spin only where it found one. In a bond or a structure the slab's atoms are marked (s) and the layer's (l), and z is from the slab's highest atom under the layer alone. Atoms count as bonded within 1.22 times the sum of their covalent radii plus 0.1 Å, and hollows of different stacking aren't told apart. Wavenumbers are with the slab held still, so by the reduced mass the stretch of a bond to one of its atoms is too low, by up to about half where that atom is much the lighter. The layer is held still too, so the stretch of a heavy atom's bond to one of its light atoms can be several times too low. The layer serves as the surface. Its atoms stay near their places in the lowest arrangement found in which all touch the slab, and none of the slab's moves by over about 1.8 Å. Each energy is taken against that layer alone. Whatever the equation names is added to the whole layer. Whether such a layer would form, or last at a process's temperature, isn't tested here.", "the_layer_alone_in_rev-vdW-DF2": {"copies_by_their_bonds": {"B to 4 Ir": 4}}, "known_errors": ["Against 9 binding energies of H, O and small molecules on Ru, Rh and Ir, derived from measurements, the mean absolute error was 0.33 eV (29% of the mean size) in rev-vdW-DF2, 0.49 (43%) in r²SCAN+rVV10, 0.33 (29%) in optB88-vdW and 0.29 (25%) in RPBE. In rev-vdW-DF2, all of them were too strong. RPBE's error is mostly that of NH₃ and two alkanes, which it binds too weakly or not at all. In rev-vdW-DF2, 7 differences between them of over 0.2 eV (0.61 on average) were 25% off, and 100% had the right sign. So rev-vdW-DF2 missed our pass mark (0.2 eV and 25%, with differences under 50% off and 85% right in sign). Trends between faces are barely tested. No measured case had a halogen, a precursor or a large ligand, or was on Mo or a compound.", "In all 26 whole reactions that were checked against tabulated enthalpies (of metal halides, carbonyls and RuO₄), all four methods put the way from the gaseous precursor to the film too far uphill, by a mean 1.6 to 1.9 eV a molecule (47% to 57% of the mean size). Their spread doesn't show this error, and how it's shared among the steps is unknown.", "That check is of clean faces. Among spectators only two values were checked, water's binding among O on Ru and CO's barrier to burning among O on Rh (with 0.44 of a layer, against the measured 0.5), and the mean absolute error was 0.18 eV (20% of the mean size) in rev-vdW-DF2, 0.33 (37%) in r²SCAN+rVV10, 0.18 (21%) in optB88-vdW and 0.27 (30%) in RPBE. These are too few for a pass.", "A lower arrangement may exist. A fragment that is no step's reactant has seldom had such a start.", "Of 161 random states and tops on covered faces, a search twice as long from another seed found one lower by over 0.1 eV for 29 (18%), by 1.12 eV at most, and only a higher one for 25. It found one for 1 of the 2 that had none.", "In 14 random cases with no spin in the narrower cells, VASP's r²SCAN+rVV10 gave the saddles' heights over their two ends within 0.008 eV of this program's on average (1.0% of their mean size), and 0.04 eV at worst."], "search": "The learned potential PET-MAD relaxed 112 starts, and then 96 changes to the lowest. The starts brought the free molecule down onto the layer, and as that could bond its centre to the surface, 72 more were docked. Another learned potential relaxed the lowest again, with more starts. DFT relaxed 3 of the proposed structures.", "reaction": "IrF6(g) → IrF6*", "its_energy_eV": {"covered": {"rev-vdW-DF2": -4.23, "r²SCAN+rVV10": -4.61, "optB88-vdW": -4.44, "RPBE": -3.09, "range": "1.52 eV, 37% of their mean size (0.38 eV without RPBE)", "signs": "agree"}}, "in_rev-vdW-DF2": {"bonded": "Ir to 1 Ir; F to 1 Ir; F to 1 B (×2)", "bonds_to_the_slab_Å": {"Ir1–Ir(s)": [2.78], "F2–Ir(s)": [2.09], "F3–B(l)": [1.41], "F5–B(l)": [1.41]}, "own_bonds_Å": {"Ir1–F2": 2.08, "Ir1–F3": 2.22, "Ir1–F4": 1.89, "Ir1–F5": 2.22, "Ir1–F6": 1.89, "Ir1–F7": 1.88}, "bader_charge_e": -1.83, "bader_charges_e": {"Ir1": 1.8, "F2": -0.55, "F3": -0.79, "F4": -0.49, "F5": -0.79, "F6": -0.49, "F7": -0.51}, "work_function_eV": {"the_layer_alone": 5.62, "with_it": 7.0}, "structure_Å": "Ir1 0.00 0.00 2.62; F2 -1.26 -1.55 2.03; F3 -0.57 1.84 1.53; F4 0.69 -1.43 3.64; F5 1.92 -0.19 1.53; F6 -1.53 0.39 3.64; F7 1.08 1.32 3.41; Ir(s) -0.75 -0.91 0.10; B(l) -0.88 1.37 0.24; B(l) 1.51 -0.59 0.24"}, "notes": ["So that value says nothing of the layer's effect, and isn't given."], "run_times": ["a search for a fragment's layers with the learned potential PET-MAD (98 atoms): 4,020 s on 16 vCPUs (AMD EPYC).", "anneals by molecular dynamics, and relaxations with a learned potential, and not DFT (76 atoms): 84 s on one shared H100.", "relaxations with a learned potential, and not DFT, 2 runs (76 to 83 atoms): 1 to 20 s each on one shared H100.", "rev-vdW-DF2 relaxation of a slab in our DFT code, 8 runs (76 to 83 atoms): 53 to 1,230 s each on 16 vCPUs (AMD EPYC, Intel Xeon).", "rev-vdW-DF2 single point on a slab in our DFT code, with a search for lower electronic states, 3 runs (76 to 83 atoms): 69 to 550 s each on 16 vCPUs (AMD EPYC, Intel Xeon).", "a search for a fragment's poses with the learned potential PET-MAD (83 atoms): 1,394 s on 16 vCPUs (Intel Xeon).", "r²SCAN+rVV10 single point on a slab in our DFT code, with a search for lower electronic states, 2 runs (76 to 83 atoms): 277 to 624 s each on 16 vCPUs (AMD EPYC, Intel Xeon).", "optB88-vdW single point on a slab in our DFT code, with a search for lower electronic states, 2 runs (76 to 83 atoms): 61 to 94 s each on 16 vCPUs (AMD EPYC).", "RPBE single point on a slab in our DFT code, with a search for lower electronic states, 2 runs (76 to 83 atoms): 64 to 86 s each on 16 vCPUs (AMD EPYC, Intel Xeon).", "rev-vdW-DF2 force constants of an adsorbate by finite differences in our DFT code, 2 runs (83 atoms): 705 to 769 s each on 16 vCPUs (Intel Xeon)."]}